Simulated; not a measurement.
{"formula": "Ge2SeS3", "space_group": "Cm", "property": "Seebeck coefficient against doping and temperature", "of": {"carriers": "holes"}, "method": {"name": "Boltzmann equation at a constant relaxation time, on r²SCAN's bands with spin–orbit coupling and without rVV10", "program": "The DFT code and BoltzTraP2 26.3.1"}, "notes": ["BoltzTraP2 interpolated the bands from 289 k-points that symmetry leaves distinct, and misses further points near the edges by about 1 meV.", "Each mass is that of one parabolic band with as many holes and the same conductivity or Seebeck coefficient.", "The values without an axis are for grains of all orientations side by side. In so low a symmetry the axes are the conductivity's principal ones, which are found anew at each doping and temperature.", "While one sign of carrier conducts, the coefficient depends on how the relaxation time changes with energy, and not on its length. The second set of values has scattering in proportion to the density of states, which in doped crystals missed measurements by more, nearly always falling short, and sometimes had the wrong sign.", "The highest power factor is sought among the dopings of 10¹⁷ to 10²¹ per cm³ that give the coefficient the carriers' own sign, and leave the Fermi level within 0.5 eV of the gap.", "Doping only moves the Fermi level in the static crystal's bands, which is crude at 10²¹ per cm³. Phonon drag and polarons are left out, and whether the crystal can be so doped or so heated isn't calculated.", "The remaining notes are on the crystal's structure and ground state.", "The gap in r²SCAN+rVV10 is typically 20 to 30% too narrow, by our tests."], "caution": "Some of these results are doubtful; see the notes after them.", "values": {"net_doping_per_cm3": [1e+18, 1e+19, 1e+20, 1e+21], "seebeck_coefficient_microvolt_per_K": {"300 K": [658, 460, 267, 103], "600 K": [743, 545, 347, 157], "900 K": [778, 580, 382, 185]}, "seebeck_coefficient_with_scattering_by_density_of_states_microvolt_per_K": {"300 K": [588, 390, 204, 67], "600 K": [689, 491, 295, 117], "900 K": [737, 539, 342, 151]}, "seebeck_coefficient_by_axis_microvolt_per_K": {"best conducting": {"300 K": [658, 460, 267, 98], "600 K": [738, 540, 343, 152], "900 K": [774, 576, 378, 181]}, "second": {"300 K": [667, 470, 276, 110], "600 K": [750, 552, 354, 162], "900 K": [781, 583, 384, 186]}, "third": {"300 K": [641, 443, 252, 104], "600 K": [738, 540, 344, 158], "900 K": [782, 584, 386, 192]}}, "conductivity_over_relaxation_time_1e18_per_ohm_m_s": {"300 K": [0.013, 0.13, 1.3, 12], "600 K": [0.011, 0.11, 1.1, 10], "900 K": [0.0092, 0.092, 0.91, 8.4]}, "conductivity_over_relaxation_time_by_axis_1e18_per_ohm_m_s": {"best conducting": {"300 K": [0.018, 0.18, 1.8, 16], "600 K": [0.015, 0.15, 1.5, 13], "900 K": [0.012, 0.12, 1.2, 11]}, "second": {"300 K": [0.014, 0.14, 1.4, 13], "600 K": [0.013, 0.13, 1.3, 12], "900 K": [0.011, 0.11, 1.1, 10]}, "third": {"300 K": [0.0073, 0.073, 0.7, 5.6], "600 K": [0.0057, 0.057, 0.56, 5.1], "900 K": [0.0047, 0.047, 0.47, 4.3]}}, "fermi_level_below_the_valence_band_top_eV": {"300 K": [-0.13, -0.07, -0.01, 0.09], "600 K": [-0.32, -0.2, -0.08, 0.06], "900 K": [-0.54, -0.36, -0.18, 0.02]}, "conductivity_mass_in_electron_masses": {"300 K": [2.2, 2.2, 2.2, 2.4], "600 K": [2.5, 2.5, 2.6, 2.8], "900 K": [3.1, 3.1, 3.1, 3.4]}, "seebeck_mass_in_electron_masses": {"300 K": [3.6, 3.6, 3.6, 3.7], "600 K": [3.5, 3.5, 3.4, 3.3], "900 K": [3.0, 3.0, 3.0, 2.8]}, "highest_power_factor_over_relaxation_time_1e10_W_per_m_K2_s": {"300 K": 13, "600 K": 25, "900 K": 29}, "doping_at_that_power_factor_per_cm3": {"300 K": 5e+20, "600 K": 8e+20, "900 K": 1e+21}, "seebeck_coefficient_at_that_power_factor_microvolt_per_K": {"300 K": 142, "600 K": 172, "900 K": 188}, "gap_of_these_bands_eV": 1.89}, "structure": {"cell": {"a": 10.684, "b": 5.924, "c": 6.087, "beta": 123.72}, "sites": [["Ge", "4b", 0, 0.2481, 0], ["Se", "2a", 0.367, 0, 0.6424], ["S", "2a", 0.1325, 0, 0.9321], ["S", "2a", 0.6237, 0, 0.3258], ["S", "2a", 0.8732, 0, 0.0813]], "relaxed_in": "r²SCAN+rVV10", "starting_structure": "a calculated one from the Open Quantum Materials Database"}, "ground_state": {"method": "r²SCAN+rVV10", "program": "dft", "energy_above_hull_meV_per_atom": 42, "magnetic_order": "none"}, "notes_on_the_results": {"notes": ["The bands have a gap of 1.89 eV, against a gap of 1.89 eV without spin–orbit coupling.", "Within 0.3 eV of their top, the valence bands have maxima at a point near k = (0.62, 0, −0.64) (2 valleys) and at Γ (one valley, 0.11 eV lower). Here k is in the reciprocal axes of the conventional cell. Valleys with a barrier of under 15 meV between them count as one."], "on_the_method": {"known_error": "In our only tests with gaps over 1 eV in r²SCAN, on three oxides and TiCoSb, whose gaps reach 2.2 eV, it fell short of all 14 measured coefficients, typically by a third."}}, "run_times": {"this_property": ["r²SCAN single point, 2 runs (6 atoms): 11 s (60 k-points) and 15 s (240 k-points) on 4 vCPUs (AMD EPYC).", "r²SCAN single point with band energies, 3 runs (6 atoms, 60 k-points): from 10 s (bands at 21 k-points) to 18 s (bands at 117 k-points) on 4 vCPUs (AMD EPYC), summing to 38 s.", "r²SCAN+SOC single point with band energies, 3 runs (6 atoms, 60 k-points): from 11 s (bands at 45 k-points) to 29 s (bands at 212 k-points) on 16 vCPUs (AMD EPYC), summing to 57 s.", "BoltzTraP2, band interpolation and Boltzmann transport (6 atoms, 12 bands, 289 irreducible k-points): 7 s on 4 vCPUs (AMD EPYC).", "BoltzTraP2, band interpolation and search for valleys (6 atoms, 12 bands, 289 irreducible k-points): 3 s on 4 vCPUs (AMD EPYC).", "Together these used 20 vCPU-minutes."]}}